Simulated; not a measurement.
{"material": "amorphous Si₆₃B₂₂Zn₁₅ oxide", "nominal_atomic_percent": {"B": 8.03, "O": 63.5, "Si": 22.99, "Zn": 5.47}, "how_its_cells_were_made": "The learned potential PET-MAD-S 1.6 cooled 6 melts of about 100 atoms (starting temperature 4100 to 4500 K) at 110 to 120 K/ps, with its pressure corrected to DFT's, to 45% of their starting temperature, and then to 300 K in a few ps. VASP, in r²SCAN+rVV10 without spin, then relaxed each glass's atoms and volume at 0 K. Springs kept the hot anions from pairing. So fast a quench leaves more disorder than a real glass has, and the composition may really crystallise or unmix.", "cells": 6, "density": {"method": "The volume that VASP's r²SCAN+rVV10 gave after the learned potential's quench.", "known_error": "It was 4% from the measured density (root mean square) in 45 oxide glasses and dense films.", "g_per_cm3": 2.52}, "thermal_conductivity": {"method": "Calculated by the harmonic theory of Allen and Feldman, in r²SCAN+rVV10 without spin, by our plane-wave PAW DFT code. That relaxed each cell's atoms again at its volume, to 0.003 eV/Å, and found its force constants by perturbation theory, at 500 eV and Γ. They were interpolated to 4×4×4 wavevectors, with the long-ranged forces of the Born charges. A mode's diffusivity sums its couplings to the others by the heat flux, and we gave that sum's delta function a Gaussian's standard deviation of 1.5 to 1.6 meV, which is four spacings of the lower half of the modes. The modes have Bose–Einstein statistics, and the structure is frozen at every temperature. Anharmonicity, the long free paths of sound waves, any electrons' heat and a film's interfaces are left out.", "known_error": "It usually reads low, and it failed its check on films. For about 55 bulk oxide glasses at room temperature, it gave a median 0.8 of the measured value, and 0.65 to 1.1 for eight in ten. About a quarter of those were measured as diffusivities, which we multiplied by our own heat capacities. For 19 oxide and nitride films the median was 0.8 too, but that range was 0.5 to 1.6, and it predicted the changes between one laboratory's films no better than assuming none. In–Zn and In–Ga–Zn oxides read 0.45 to 0.75, and no oxide of Hf or Zr could be checked. Other temperatures are nearly unchecked, and the cold values can be much lower still, as Si₃N₄'s was at 100 K.", "numerical_tests": "In tests on three to fourteen oxide cells each, other k-points, a higher cutoff or HSE06 moved the value at 300 K by under 2%. Twice the atoms moved Al₂O₃'s by 2%, and SiO₂'s by −1 ± 8%. VASP's force constants, with our own sum, agreed within 3% in two cells.", "cautions": ["Some of these results are doubtful; see the notes after them."], "at_300_k_w_per_m_k": 0.749, "its_standard_error_over_the_cells": 0.02, "by_cell_at_300_k_w_per_m_k": {"1": 0.724, "2": 0.796, "3": 0.685, "4": 0.79, "5": 0.75, "6": 0.75}, "thermal_diffusivity_at_300_k_mm2_per_s": 0.423, "by_temperature_w_per_m_k": {"100 K": 0.389, "150 K": 0.527, "200 K": 0.624, "250 K": 0.695, "300 K": 0.749, "400 K": 0.825, "500 K": 0.874, "600 K": 0.906}, "notes_on_the_results": {"cautions": ["In cell 3, some interpolated modes away from Γ are imaginary, and are left out."]}}, "minimum_thermal_conductivity": {"method": "Cahill and Pohl's formula, for comparison, with the speeds of sound from Voigt's averages of VASP's r²SCAN+rVV10 elastic constants. For those a learned potential proposed how the ions follow a strain.", "known_error": "For about 75 oxides and nitrides, the value at 300 K was a median 1.0 times the measured one, and 0.7 to 1.6 for eight in ten. Such cells' Young's moduli average about a fifth under the measured ones, so the speeds are probably a tenth low.", "longitudinal_and_transverse_speeds_km_per_s": [5.18, 2.99], "at_300_k_w_per_m_k": 0.96, "at_high_temperature_w_per_m_k": 1.1}, "thermodynamics": {"method": "Our harmonic sums over the same r²SCAN+rVV10 modes of our DFT code, at constant volume.", "known_error": "They weren't checked against measurements. They leave out anharmonicity, expansion, the glass transition and the configurational entropy.", "heat_capacity_j_per_g_k": {"100 K": 0.273, "150 K": 0.408, "200 K": 0.523, "250 K": 0.62, "300 K": 0.703, "400 K": 0.831, "500 K": 0.92, "600 K": 0.982}, "vibrational_entropy_at_300_k_j_per_k_and_mole_of_atoms": 15.1, "zero_point_energy_mev_per_atom": 105.0}, "vibrations": {"method": "Our sums over the same harmonic r²SCAN+rVV10 modes and Allen–Feldman diffusivities of our DFT code, with the cells pooled. A participation ratio is 1 where all atoms share a mode's energy equally.", "known_error": "They weren't checked against measurements. In four cells of various glasses, VASP's wavenumbers agreed within about 5 cm⁻¹ (root mean square). So small a cell describes the lowest band poorly, and overstates a localised mode's participation ratio.", "columns": ["per cent of the modes", "their mean diffusivity in mm²/s", "per cent of the conductivity at 300 K", "their mean participation ratio at Γ", "per cent of the infrared intensity at Γ, by the Born charges of every cell"], "by_wavenumber_per_cm": {"0 to 100": [8.2, 0.689, 22.2, 0.27, 0.3], "100 to 200": [12.2, 0.571, 26.6, 0.4, 0.7], "200 to 300": [10.8, 0.472, 18.1, 0.43, 1.0], "300 to 400": [11.5, 0.377, 13.7, 0.44, 2.8], "400 to 500": [10.4, 0.295, 8.5, 0.41, 7.5], "500 to 600": [6.2, 0.232, 3.3, 0.31, 3.6], "600 to 700": [6.5, 0.223, 2.7, 0.25, 3.9], "700 to 800": [5.9, 0.253, 2.2, 0.28, 4.0], "800 to 900": [5.2, 0.121, 0.8, 0.17, 6.3], "900 to 1000": [4.3, 0.076, 0.3, 0.12, 9.9], "1000 to 1100": [6.9, 0.146, 0.7, 0.15, 25.2], "1100 to 1200": [6.0, 0.239, 0.7, 0.17, 15.4], "1200 to 1300": [2.4, 0.157, 0.1, 0.09, 5.4], "1300 to 1400": [1.7, 0.114, 0.1, 0.05, 7.0], "1400 to 1500": [1.7, 0.168, 0.1, 0.05, 6.4], "1500 to 1600": [0.2, 0.039, 0.0, 0.02, 0.7]}}, "dielectric_response": {"method": "Perturbation theory in r²SCAN+rVV10 by our DFT code, on a shifted 2×2×2 mesh, with the ions' part from the harmonic modes at Γ. One soft mode can dominate that part in a cell, so these are medians over every cell.", "known_error": "These weren't themselves checked against measurements. In 356 oxide cells both constants were a median 2% above those of a method in VASP, whose static constant erred by about 25% against measured oxides. That one was 1.6 to 1.8 times too high for five of nine films with much La or Zr, and only 0.4 to 0.6 of the four highest measured constants, those of Nb₂O₅, SrTa₂O₆, LaLuO₃ and a bismuth borate.", "electronic_dielectric_constant": 2.3, "static_dielectric_constant": 4.96, "mean_born_charges_e": {"B": 2.22, "O": -1.62, "Si": 3.23, "Zn": 1.95}}, "run_times": ["r²SCAN+rVV10 relaxation, perturbation theory with a field and Allen–Feldman sums in our DFT code, 6 runs (99 to 101 atoms): 362 to 548 s each on 16 vCPUs (AMD EPYC)."]}